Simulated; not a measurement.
{"formula": "YbMg2FeH8", "space_group": "P-3m1", "property": "relaxed structure and formation energy", "method": {"name": "r²SCAN", "program": "dft", "known_error": "On compounds other than oxides and halides in our tests, it missed measured formation enthalpies by 0.06 eV per atom and volumes by 1.6% on average. Its competing phases and elements may have used any of our builds. Put on one zero, their energies agreed within 0.13 meV per atom in nine of ten, but about one magnetic run in fifty ended in another state."}, "notes": ["A learned potential took the relaxation's first steps, and DFT finished it. No distortion of lower symmetry was looked for, except any that an order of spins or orbitals brings, so the crystal may be unstable against one.", "The hull is built from a list of measured and predicted phases of these elements, in the same method. Most of those were relaxed by a learned potential and then loosely by DFT, which in a few left the potential's cell as it was.", "In our tests the cohesive energies of 22 transition metals missed by 0.4 eV per atom on average, and a compound carries its elements' errors in proportion.", "The formation energy leaves out zero-point energy, which matters with so much hydrogen.", "A label such as H1 counts that element's sites, in the structure's order.", "Our list of phases has no other structure of this formula, so none was compared.", "r²SCAN binds trivalent Yb too weakly, by about 0.6 eV for each Yb atom beyond its usual error, and divalent YbCl₂ by 0.4, in our tests against measurement."], "caution": "Some of these results are doubtful; see the notes after them.", "structure": {"cell": {"a": 4.406, "c": 6.086}, "sites": [["Yb", "1a", 0, 0, 0], ["Mg", "2d", "1/3", "2/3", 0.3677], ["Fe", "1b", 0, 0, 0.5], ["H", "2d", "1/3", "2/3", 0.0562], ["H", "6i", 0.162, 0.838, 0.656]], "relaxed_in": "r²SCAN", "before_relaxation": {"source": "a calculated one from the Alexandria database", "space_group": "P-3m1", "cell": {"a": 4.421, "c": 6.04}, "sites": [["Yb", "1a", 0, 0, 0], ["Mg", "2d", "1/3", "2/3", 0.3645], ["Fe", "1b", 0, 0, 0.5], ["H", "2d", "1/3", "2/3", 0.0524], ["H", "6i", 0.1629, 0.8371, 0.6569]]}}, "values": {"formation_energy_eV_per_atom": -0.407, "energy_above_hull_meV_per_atom": 15, "cohesive_energy_eV_per_atom": 2.81, "band_gap_eV": 0.0, "states_at_fermi_level_per_eV_per_atom": 0.09, "unenhanced_sommerfeld_coefficient_mJ_per_K2_per_mol_of_atoms": 0.2, "density_g_per_cm3": 4.63, "volume_Å3_per_atom": 8.53, "magnetic_order": "none", "formation_energy_with_spin_orbit_eV_per_atom": -0.402, "band_gap_with_spin_orbit_eV": 0.0, "states_at_fermi_level_with_spin_orbit_per_eV_per_atom": null, "dimensions_of_bonding": 3, "is_polar": false, "nearest_neighbours_Å": {"Fe–H": 1.56, "Mg–H": 1.9, "Yb–H": 2.43}, "neighbours": {"Yb": "12 H (6 at 2.43 and 6 at 2.57 Å) [YbH₁₂ icosahedron]", "Mg": "10 H (1 at 1.90, 3 at 2.19 and 6 at 2.21 Å)", "Fe": "6 H at 1.56 Å [FeH₆ octahedron, angles 87 to 93°]", "H1": "1 Mg at 1.90 Å and 3 Yb at 2.57 Å", "H2": "1 Fe at 1.56 Å, 3 Mg (1 at 2.19 and 2 at 2.21 Å) and 1 Yb at 2.43 Å"}, "shortest_distances_of_other_pairs_Å": {"Mg–Fe": 2.67, "Mg–Mg": 3.01, "Yb–Fe": 3.04, "Yb–Mg": 3.39}, "lowest_mixture_of_other_formulas": [{"formula": "Yb4Mg4Fe3H22", "space_group": "P-43m", "share_of_atoms": 0.688, "formation_energy_eV_per_atom": -0.479, "structure_is_from": "the Materials Project"}, {"formula": "Mg2FeH6", "space_group": "Fm-3m", "share_of_atoms": 0.188, "formation_energy_eV_per_atom": -0.32, "structure_is_from": "the Materials Project"}, {"formula": "MgH2", "space_group": "P4_2/mnm", "share_of_atoms": 0.125, "formation_energy_eV_per_atom": -0.265, "structure_is_from": "the Materials Project"}], "energy_above_that_mixture_meV_per_atom": 15}, "notes_on_the_results": {"notes": ["The values with spin–orbit coupling rest on a further run, with no atom moved. All the others leave it out. The states vary steeply with energy near the Fermi level, so their average can be far from the density at that level itself.", "The states at the Fermi level are averaged over about 0.1 eV. Its bands overlap so little that this average may be what gives it most of them, so they and the Sommerfeld coefficient are only rough.", "Through its 12 H, Yb shares faces with 6 Mg and 2 Fe, edges with 6 Yb, and corners with 6 Mg. Through its 10 H, Mg shares faces with 3 Yb, 3 Mg and 3 Fe, and corners with 3 Yb and 6 Mg. Through its 6 H, Fe shares faces with 2 Yb and 6 Mg.", "The formation energy is relative to fcc Yb, hcp Mg, ferromagnetic bcc Fe and H₂ molecules.", "The relaxed crystal is itself among the listed phases, one built by analogy with a form of SrMg₂FeH₈.", "No lower state came from starting with parallel or opposed spins.", "It has no gap, as the valence and conduction bands overlap, by at least 0.04 eV. r²SCAN puts ytterbium's filled 4f states too high, which often closes a gap. In that functional the crystal's electrons nearly fill whole bands, so the real one may well be a semiconductor.", "With spin–orbit coupling it has no gap, as the valence and conduction bands overlap by at least 0.11 eV. Without it there is none, as they overlap by at least 0.04 eV. The two overlaps come from different k-points, so a change in them needn't all be the coupling's."]}, "run_times": {"relaxation_and_ground_state": ["The learned potential PET-OMat, first guess at the structure, which DFT may not use (12 atoms): 9 s on 4 vCPUs (AMD EPYC).", "r²SCAN single point, 5 runs (12 atoms): from 7 s (108 k-points, spin-polarised) to 15 s (972 k-points) on 4 vCPUs (Intel Xeon), summing to 57 s.", "r²SCAN single point, 3 runs (24 atoms, 144 k-points, spin-polarised, light settings): 11 to 17 s each on 16 vCPUs (Intel Xeon), summing to 44 s.", "r²SCAN relaxation (12 atoms, 525 k-points, 7 steps): 11 s on 16 vCPUs (Intel Xeon).", "r²SCAN single point with band energies, 2 runs (12 atoms, 525 k-points): 7 s (bands at 231 k-points) and 13 s (bands at 887 k-points) on 16 vCPUs (Intel Xeon).", "r²SCAN single point with band energies, 2 runs (12 atoms, 525 k-points): 5 s (bands at 15 k-points) and 6 s (bands at 35 k-points) on 4 vCPUs (AMD EPYC).", "r²SCAN single point with density of states (12 atoms, 240 k-points, 1,920-point k-mesh for the density of states): 10 s on 16 vCPUs (Intel Xeon).", "r²SCAN+SOC single point with density of states (12 atoms, 240 k-points, 1,920-point k-mesh for the density of states): 22 s on 16 vCPUs (Intel Xeon).", "r²SCAN+SOC single point with band energies (12 atoms, 240 k-points, bands at 10 k-points): 8 s on 16 vCPUs (Intel Xeon).", "Together these used 36 vCPU-minutes."]}}